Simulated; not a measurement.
{"material": "amorphous Zr₆₄Si₃₆", "nominal_atomic_percent": {"Si": 36.0, "Zr": 64.0}, "how_its_cells_were_made": "The learned potential PET-MAD-S 1.6 cooled 6 melts of about 100 atoms (starting temperature 2600 to 2800 K) at 28 to 31 K/ps, with its pressure corrected to DFT's, to 45% of their starting temperature, and then to 300 K in a few ps. VASP, in r²SCAN at one k-point, without spin, then relaxed each glass's atoms and volume at 0 K. So fast a quench leaves more disorder than a real glass has, and the composition may really crystallise or unmix.", "cell": "Number 4 of 6. One cell's values scatter about the glass's.", "atoms_in_the_cell": {"Si": 36, "Zr": 64}, "structure": {"method": "A learned potential's quench, relaxed in r²SCAN by VASP.", "cubic_cell_side_angstrom": 12.569, "positions_angstrom": {"Si": [[12.08, 7.03, 1.96], [1.09, 1.72, 0.81], [6.27, 1.94, 9.24], [1.23, 9.25, 2.41], [0.14, 5.83, 11.05], [3.69, 8.57, 11.58], [5.92, 12.31, 5.25], [10.6, 4.0, 1.65], [8.57, 4.41, 11.48], [1.57, 3.81, 3.59], [1.8, 1.56, 8.23], [2.89, 8.46, 7.13], [12.16, 11.16, 11.15], [6.15, 4.5, 6.85], [4.83, 6.14, 2.5], [10.82, 3.08, 5.64], [3.62, 11.9, 11.23], [5.72, 10.95, 1.33], [11.18, 0.71, 10.42], [2.44, 10.75, 7.64], [7.21, 10.35, 9.64], [11.23, 10.48, 5.81], [9.6, 0.36, 2.98], [9.27, 5.22, 5.23], [9.63, 9.23, 3.03], [8.31, 4.43, 1.29], [0.07, 6.49, 8.74], [5.45, 7.13, 10.28], [10.24, 7.54, 8.2], [1.81, 3.38, 11.77], [3.79, 5.0, 9.5], [0.3, 0.12, 5.28], [8.6, 8.31, 0.67], [9.8, 0.18, 8.43], [6.75, 8.26, 5.74], [4.46, 1.62, 3.62]], "Zr": [[4.93, 10.2, 6.36], [11.81, 2.06, 3.13], [4.11, 11.27, 3.48], [3.98, 2.43, 10.63], [11.71, 11.21, 3.2], [4.14, 0.02, 8.72], [6.79, 5.81, 4.54], [11.64, 8.53, 10.31], [2.41, 7.27, 9.6], [9.44, 11.16, 10.78], [8.51, 3.07, 7.29], [12.12, 8.2, 4.33], [6.33, 9.25, 12.02], [1.74, 6.1, 6.26], [1.23, 7.83, 0.01], [4.05, 3.04, 7.63], [1.91, 0.89, 3.23], [9.37, 10.06, 7.82], [8.01, 6.37, 7.48], [8.24, 10.92, 4.73], [6.83, 8.78, 2.91], [1.8, 10.12, 10.22], [3.92, 8.71, 1.63], [0.11, 8.8, 7.44], [8.95, 3.04, 3.64], [11.23, 9.42, 0.72], [11.46, 2.37, 8.33], [3.17, 0.41, 5.97], [6.47, 2.3, 5.39], [1.27, 0.83, 10.79], [6.38, 12.46, 11.37], [4.01, 4.33, 4.77], [8.56, 11.06, 1.25], [11.36, 5.38, 6.84], [10.15, 0.53, 5.74], [4.08, 7.81, 4.64], [6.35, 2.96, 12.25], [4.88, 6.71, 7.45], [10.46, 6.27, 12.49], [4.71, 9.61, 9.27], [10.28, 5.1, 9.54], [11.34, 0.21, 0.6], [6.12, 3.56, 2.57], [1.69, 10.18, 5.04], [12.51, 11.9, 8.05], [3.63, 5.75, 12.21], [2.06, 6.47, 2.87], [3.37, 3.47, 1.52], [8.79, 2.0, 10.25], [6.75, 6.31, 0.36], [8.83, 1.78, 0.71], [0.58, 4.68, 1.12], [9.47, 7.98, 5.46], [9.38, 6.5, 2.7], [6.89, 0.52, 2.73], [11.52, 3.15, 11.67], [7.15, 12.39, 7.79], [11.8, 5.09, 3.95], [1.59, 11.3, 0.67], [4.1, 0.68, 0.96], [1.24, 4.1, 9.14], [6.51, 4.68, 9.65], [8.45, 7.81, 10.36], [0.92, 2.81, 5.98]]}}, "density": {"method": "The volume that VASP's r²SCAN gave after the learned potential's quench.", "known_error": "Against 31 measured amorphous metals it was 3% high on average, and its root-mean-square error in a change was 9%.", "g_per_cm3": 5.73}, "resistivity": {"method": "Calculated by the Kubo–Greenwood formula, in r²SCAN without spin, by our plane-wave PAW DFT code, at 500 eV on a shifted 3×3×3 mesh. The formula's delta function is broadened to a half-width of 0.1 eV at 1/e of its height. The conductivity is averaged over the axes. The structure is VASP's relaxed one, with no thermal motion, so the temperature enters only by the Fermi function. Spin–orbit coupling, localisation beyond the cell, and a real sample's impurities, voids and surfaces are left out.", "known_error": "It narrowly missed our bar on 93 measured amorphous metals with under 40% of Mn, Fe and Co. It was about 10% low on average, and the root-mean-square error of the logarithm was 26% (32% among films), against 53% for one constant. By a split made afterwards, the 71 that are based on transition metals give 21% against 28%, with 83% of clearly different pairs in the right order, where our bar is 85%. All ten that measure over 300 µΩ cm came out at 0.4 to 0.7 of that. Only one of the 93 held nitrogen, and none was a boride or phosphide of an early transition metal.", "at_300_k_microohm_cm": 214.0, "at_other_broadenings_microohm_cm": {"0.05 eV": 226.0, "0.2 eV": 200.0, "0.4 eV": 198.0}, "notes_on_the_results": {"cautions": ["The ten checked alloys that were calculated at over 200 µΩ cm came out at 0.5 to 1.4 of their measured values, and mostly too low."]}}, "density_of_states": {"method": "Our sums over the same levels, in r²SCAN without spin, by our plane-wave PAW DFT code, each broadened by exp(−x²/s²) with s = 0.15 eV, and counting both spins.", "known_error": "It wasn't checked against measurements. A measured Sommerfeld coefficient is larger than the bare one, by the electrons' coupling to vibrations and spins.", "at_the_fermi_level_per_ev_and_atom": 0.75}, "run_times": ["r²SCAN ground state and Kubo–Greenwood sums in our DFT code (100 atoms): 181 s on 16 vCPUs (AMD EPYC)."]}